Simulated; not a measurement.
{"subject": "Segregation of Ag to the coincidence interface of Mo(110) with Ti-terminated TiN(111)", "series": ["Guests at the coincidence interface of Mo(110) with Ti-terminated TiN(111), in which the guest changes", "Ag at the interfaces of Mo (bcc), in which the other material or the faces that meet changes"], "method": "Plane-wave PAW r²SCAN, at a cutoff of 510 eV, with no spin–orbit coupling, zero-point energy or entropy. The periodic cell has 175 sites and one guest for every 0.98 nm² of the interface, 7.7 Å from its images. Its size is fixed, and its second interface, whose atoms are held, is 13.5 Å away across the Mo. The learned potential PET-MAD proposed forms at the interface from 43 starts. r²SCAN relaxed 9 of those forms, mostly the likeliest to be lowest. The perfect crystal, in a cell of 128 sites, was searched likewise. The starts had the guest both on sites and in holes, and an atom that it replaces goes to the perfect crystal. A guest beside a vacancy wasn't tried, and a large one may lie lower there. Nor was it tried on the sites of the TiN or inside that, where it may lie lower. Relaxations ran to 0.015 eV/Å, looser than the program's default, on 4 k-points with a Gaussian smearing of 0.25 eV. Each energy is a single point on 24 k-points, at a smearing of 0.15 eV, with a search for lower electronic states, extrapolated to no smearing. In those the program solves a few k-points and interpolates to the rest, which isn't its default, and the search's trials take a coarser mesh. The other cells' meshes are about as dense. The other methods are such single points on r²SCAN's lowest structures, scaled to their own volume of Mo: PBEsol (480 eV, lengths × 0.9932) and RPBE (480 eV, lengths × 1.008). Neighbours are an element's atoms up to 1.25 times as far as its nearest. A segregation energy is a form's energy less that of the guest's lowest form in the perfect crystal, so a negative one means that the interface binds it. Whether the guest would dissolve or precipitate isn't tested.", "known_errors": "In our tests on 6 cases at interfaces, twice the area moved the lowest segregation energy by 0.04 eV on average (8% of the mean size, and at most 0.11 eV), and the change in the work of separation by 0.07 eV on average (8% of the mean size, and at most 0.18 eV). Harder searches on other potentials found a form over 0.05 eV lower, in the bulk or at the interface, in none of 20 random cases, and on the faces in 4 of 20. None of those tests had a compound wire or SiO2. ", "lab_check": "Too few measurements could be compared to pass or fail our segregation energies at interfaces. Against the only one, a loosely measured enthalpy at Al's interface with Al₂O₃, r²SCAN bound the guest too weakly, by 57% of the measured size.", "clean_interface": {"method": "r²SCAN", "surface_cells_of_wire_and_partner": [14, 13], "angle_between_their_shortest_lattice_vectors_deg": 0.8, "wire_strain_percent": 0, "partner_principal_strains_percent": [0.2, -2.7], "wire_thickness_A": 13.5, "partner_thickness_A": 9.7, "wire_atoms_in_a_full_layer": 14, "wire_atoms_added_at_the_interface": 0, "wires_outer_layers": [{"atoms": 14, "spacing_from_the_partners_first_layer_A": 2.35}], "pairs_across_the_interface": {"Mo-N": {"shortest_A": 3.59}, "Mo-Ti": {"shortest_A": 2.71, "within_3.77_A": {"pairs_per_nm2": 51.9, "mean_A": 3.07}}}, "work_of_separation_J_m2": 5.09, "work_of_parting_one_layer_within_the_wire_J_m2": 6.05, "found_by": "learned potentials' searches over translations and the number of the wire's atoms, with the lowest forms relaxed in r²SCAN. The orientation and termination were chosen, and the interface was kept sharp."}, "in_the_perfect_crystal": [{"form": "in place of Mo", "r²SCAN": {"site_without_the_guest": {"neighbours": "14 Mo at a mean 2.91 Å", "Voronoi_volume_A3": 15.6}, "guest_to_neighbours_A": {"Mo": [2.79, 2.79, 2.79, 2.79, 2.79, 2.79, 2.79, 2.79, 3.11, 3.11, 3.12, 3.12, 3.12, 3.12]}, "guest_Voronoi_volume_A3": 16.3, "largest_move_of_the_host_A": 0.06, "guest_Bader_charge_e": -0.61, "guest_Hirshfeld_moment_muB": 0.0}, "PBEsol": {"guest_Hirshfeld_moment_muB": 0.0}, "RPBE": {"guest_Hirshfeld_moment_muB": 0.0}}], "at_the_interface": [{"form": "in place of Mo, 1.2 Å from the plane", "such_places_per_nm2": 1.02, "r²SCAN": {"site_without_the_guest": {"neighbours": "10 Mo at a mean 2.89 Å, 3 Ti at a mean 2.97 Å and 3 N at a mean 4.15 Å", "Voronoi_volume_A3": 16.2}, "guest_to_neighbours_A": {"Ti": [2.67, 2.95, 3.02], "Mo": [2.77, 2.79, 2.79, 2.82, 2.86, 2.88, 3.09, 3.17, 3.18, 3.2], "N": [3.43, 4.27]}, "guest_Voronoi_volume_A3": 16.9, "largest_move_of_the_host_A": 0.15, "guest_Bader_charge_e": -0.87, "guest_Hirshfeld_moment_muB": 0.0, "segregation_energy_eV": -0.69}, "PBEsol": {"guest_Hirshfeld_moment_muB": 0.0}, "RPBE": {"guest_Hirshfeld_moment_muB": 0.0}}, {"form": "in place of Mo, 1.2 Å from the plane", "such_places_per_nm2": 1.02, "r²SCAN": {"site_without_the_guest": {"neighbours": "10 Mo at a mean 2.89 Å, 3 Ti at a mean 2.96 Å and 3 N at a mean 4.14 Å", "Voronoi_volume_A3": 16.1}, "guest_to_neighbours_A": {"Ti": [2.67, 2.94, 3.03], "Mo": [2.76, 2.79, 2.79, 2.82, 2.85, 2.88, 3.06, 3.17, 3.18, 3.18], "N": [3.43]}, "guest_Voronoi_volume_A3": 16.8, "largest_move_of_the_host_A": 0.1, "guest_Bader_charge_e": -0.87, "guest_Hirshfeld_moment_muB": 0.0, "segregation_energy_eV": -0.67}}, {"form": "in place of Mo, 1.2 Å from the plane", "such_places_per_nm2": 1.02, "r²SCAN": {"site_without_the_guest": {"neighbours": "10 Mo at a mean 2.89 Å and 3 Ti at a mean 2.92 Å", "Voronoi_volume_A3": 16.2}, "guest_to_neighbours_A": {"Ti": [2.69, 2.91, 2.93], "Mo": [2.78, 2.82, 2.82, 2.83, 2.84, 2.89, 3.03, 3.11, 3.17, 3.23], "N": [3.71, 3.78, 3.95]}, "guest_Voronoi_volume_A3": 16.8, "largest_move_of_the_host_A": 0.12, "guest_Bader_charge_e": -0.93, "guest_Hirshfeld_moment_muB": 0.0, "segregation_energy_eV": -0.66}}, {"form": "in place of Mo, 1.2 Å from the plane", "such_places_per_nm2": 1.02, "r²SCAN": {"site_without_the_guest": {"neighbours": "10 Mo at a mean 2.90 Å, 3 Ti at a mean 2.98 Å and 3 N at a mean 4.08 Å", "Voronoi_volume_A3": 16.4}, "guest_to_neighbours_A": {"Ti": [2.68, 2.88, 3.13], "Mo": [2.78, 2.79, 2.79, 2.83, 2.86, 2.88, 3.11, 3.17, 3.19, 3.2], "N": [3.44, 4.19]}, "guest_Voronoi_volume_A3": 17.0, "largest_move_of_the_host_A": 0.19, "guest_Bader_charge_e": -0.87, "guest_Hirshfeld_moment_muB": 0.0, "segregation_energy_eV": -0.65}}, {"form": "in place of Mo, 1.2 Å from the plane", "such_places_per_nm2": 1.02, "r²SCAN": {"site_without_the_guest": {"neighbours": "10 Mo at a mean 2.89 Å and 3 Ti at a mean 2.92 Å", "Voronoi_volume_A3": 16.1}, "guest_to_neighbours_A": {"Ti": [2.69, 2.87, 2.98], "Mo": [2.77, 2.81, 2.83, 2.83, 2.84, 2.88, 3.02, 3.09, 3.19, 3.21]}, "guest_Voronoi_volume_A3": 16.7, "largest_move_of_the_host_A": 0.09, "guest_Bader_charge_e": -0.94, "guest_Hirshfeld_moment_muB": 0.0, "segregation_energy_eV": -0.64}}, {"form": "in place of Mo, 1.2 Å from the plane", "such_places_per_nm2": 1.02, "r²SCAN": {"site_without_the_guest": {"neighbours": "10 Mo at a mean 2.90 Å and 3 Ti at a mean 2.94 Å", "Voronoi_volume_A3": 16.3}, "guest_to_neighbours_A": {"Ti": [2.7, 2.84, 3.03], "Mo": [2.8, 2.81, 2.83, 2.83, 2.84, 2.89, 3.05, 3.14, 3.16, 3.24], "N": [3.64, 3.87, 3.96]}, "guest_Voronoi_volume_A3": 16.9, "largest_move_of_the_host_A": 0.16, "guest_Bader_charge_e": -0.92, "guest_Hirshfeld_moment_muB": 0.0, "segregation_energy_eV": -0.63}}, {"form": "in place of Mo, 1.2 Å from the plane (the roomiest site)", "such_places_per_nm2": 1.02, "r²SCAN": {"site_without_the_guest": {"neighbours": "10 Mo at a mean 2.91 Å, 3 Ti at a mean 2.97 Å and 3 N at a mean 3.97 Å", "Voronoi_volume_A3": 16.5}, "guest_to_neighbours_A": {"Ti": [2.73, 2.78, 3.18], "Mo": [2.81, 2.82, 2.83, 2.83, 2.84, 2.89, 3.09, 3.15, 3.16, 3.24], "N": [3.57, 3.98, 3.99]}, "guest_Voronoi_volume_A3": 17.1, "largest_move_of_the_host_A": 0.17, "guest_Bader_charge_e": -0.91, "guest_Hirshfeld_moment_muB": 0.0, "segregation_energy_eV": -0.59}}, {"form": "in place of Mo, 3.4 Å from the plane (the tightest site)", "such_places_per_nm2": 1.02, "r²SCAN": {"site_without_the_guest": {"neighbours": "14 Mo at a mean 2.90 Å", "Voronoi_volume_A3": 15.5}, "guest_to_neighbours_A": {"Mo": [2.77, 2.77, 2.78, 2.78, 2.79, 2.8, 2.8, 2.81, 3.07, 3.08, 3.08, 3.09, 3.13, 3.15]}, "guest_Voronoi_volume_A3": 16.2, "largest_move_of_the_host_A": 0.19, "guest_Bader_charge_e": -0.62, "guest_Hirshfeld_moment_muB": 0.0, "segregation_energy_eV": 0.15}}], "lowest_form": {"segregation_energy_eV": {"r²SCAN": -0.69, "PBEsol": -0.68, "RPBE": -0.66}, "agreement": "The methods agree on the sign. In r²SCAN, PBEsol and RPBE the interface binds the guest. They span 0.03 eV, or 4% of the largest."}, "cohesion": {"method": "The cell is parted between its two materials by 13 Å of vacuum, with a dipole correction, and relaxed. The change in the work of separation is the guest's energy on the faces less that in its lowest form at the interface (Rice and Wang's measure), so a positive one strengthens it and a negative one embrittles it. This is ideal brittle parting, with no plasticity, and it matters only as far as the guest gathers there. r²SCAN relaxed 5 forms on the faces, all but one from the potential. The two materials stay joined at the cell's second interface.", "lab_check": "This sort missed its lab check, of the sign of a guest's effect on adhesion. With the guest in the lowest form that counted on either face, r²SCAN (in some cases r²SCAN+rVV10) had the right sign in 12 of 13 cases where it lowers a measured adhesion, and in 6 of 11 where it raises one (3 of 11 before we found values on oxides' faces unsound, and stopped counting them). With the guest kept on the wire's face those were 9 of 13 and 9 of 11. Most of the measurements are loose, and a bare face can be far more reactive than a real one.", "doubts": ["Some of these results are doubtful; see the notes after them."], "with_the_guest_on_the_face_of_the_wire": {"form": "added, 2.2 Å beyond the outermost plane of the face of Mo", "r²SCAN": {"guest_to_neighbours_A": {"Mo": [2.74, 2.74, 3.1, 3.1]}, "largest_move_of_the_host_A": 0.06, "guest_Bader_charge_e": -0.26, "guest_Hirshfeld_moment_muB": 0.0, "change_in_work_function_eV": -0.29, "segregation_energy_eV": -1.91}, "PBEsol": {"guest_Hirshfeld_moment_muB": 0.0}, "RPBE": {"guest_Hirshfeld_moment_muB": 0.0}, "change_in_work_of_separation_eV_per_guest": {"r²SCAN": -1.23, "PBEsol": -1.05, "RPBE": -1.44}, "at_this_coverage": {"r²SCAN": {"J_m2": -0.2, "percent_of_the_clean_work": -3.9}}, "agreement": "The methods agree on the sign. In r²SCAN, PBEsol and RPBE it lowers the work of this parting, which isn't the easiest. They span 0.39 eV, or 27% of the largest."}, "with_the_guest_on_the_face_of_the_other_material": {"form": "added, 2.1 Å beyond the outermost plane of the face of TiN", "r²SCAN": {"guest_to_neighbours_A": {"Ti": [2.74, 2.74, 2.77], "N": [3.29]}, "largest_move_of_the_host_A": 0.02, "guest_Bader_charge_e": -0.59, "guest_Hirshfeld_moment_muB": 0.05, "change_in_work_function_eV": -0.35, "segregation_energy_eV": -2.12}, "PBEsol": {"guest_Hirshfeld_moment_muB": 0.08}, "RPBE": {"guest_Hirshfeld_moment_muB": 0.08}, "change_in_work_of_separation_eV_per_guest": {"r²SCAN": -1.43, "PBEsol": -1.26, "RPBE": -1.7}, "at_this_coverage": {"r²SCAN": {"J_m2": -0.23, "percent_of_the_clean_work": -4.6}}, "agreement": "The methods agree on the sign. In r²SCAN, PBEsol and RPBE it lowers the work of separation of the interface. They span 0.44 eV, or 26% of the largest."}, "notes_on_the_results": {"doubts": ["In r²SCAN, PBEsol and RPBE, on the faces, the cell without the guest is magnetic, and the guest can change its moments."]}}, "structure": {"about": "The lowest form at the interface, relaxed in r²SCAN, in Å, from the guest outwards. The interface is normal to z.", "cell": [[7.276, 2.573, 0.0], [-1.819, 12.863, 0.0], [1.408, 1.398, 23.122]], "atoms": "Ag 0.00 0.00 0.00; Ti 0.15 -1.36 2.30; Mo -0.95 2.60 -0.11; Mo -2.78 -0.01 -0.13; Mo 2.78 -0.04 -0.12; Mo 0.88 1.26 -2.36; Mo 0.84 -2.73 -0.09; Mo -0.98 -1.36 -2.34; Ti -1.47 1.27 2.23; Ti 1.52 1.25 2.29; Mo 1.80 2.51 -0.09; Mo 1.72 -1.33 -2.30; Mo -1.84 1.22 -2.29; Mo -1.87 -2.60 -0.09; N 0.07 0.40 3.41; Ti -2.84 -1.33 2.28; Ti 3.13 -1.32 2.28; N -1.30 -2.16 3.45; N 1.66 -2.16 3.44; Mo 3.53 -2.66 -0.09; Ti 0.01 3.83 2.24; Mo -0.06 3.80 -2.30; Mo -3.68 2.51 -0.08; N -2.86 0.40 3.45; Mo -0.07 -0.06 -4.55; Mo -0.08 -3.93 -2.32; Mo -3.69 -1.35 -2.32; N 3.03 0.40 3.46; Ti -1.17 -3.88 2.28; N -1.43 2.98 3.44; N 1.49 2.97 3.45; Ti 1.80 -3.88 2.27; Ti -1.35 -0.45 4.64; Ti 1.59 -0.45 4.65; Ti 0.04 2.11 4.63; Mo 0.86 5.08 -0.07; Mo 2.67 3.80 -2.30; Mo -2.80 3.80 -2.30; Mo 2.66 -0.07 -4.55; Mo 2.65 -3.93 -2.32; Mo -0.98 2.51 -4.53; Ti -2.88 3.84 2.24; Mo 0.84 -2.63 -4.54; Ti 2.92 3.84 2.25; Mo -2.80 -0.07 -4.54; Mo -1.04 -5.25 -0.10; Mo -2.80 -3.93 -2.34; Mo -1.92 5.07 -0.08; Mo 1.75 2.51 -4.54; Mo 1.70 -5.26 -0.09; Ti 0.22 -3.02 4.66; Mo -1.89 -2.64 -4.55; N 0.31 -4.72 3.43; Ti -2.89 2.12 4.64; Ti 2.98 2.12 4.65; N 0.14 -1.31 5.92; Ti -2.73 -3.01 4.66; N -1.39 1.26 5.91; N 1.54 1.26 5.91; Mo 3.56 -2.63 -4.53; Mo -3.70 2.50 -4.52; Ti 3.16 -3.01 4.65; N -2.65 -4.72 3.44; N 0.01 5.56 3.44; N -2.80 -1.31 5.92; N 3.25 -4.72 3.44; Ti 1.46 4.69 4.64; Ti -1.46 4.70 4.64; N 3.09 -1.31 5.91; Ti 0.41 -6.44 2.25; Mo 0.84 5.08 -4.52; Mo 0.83 1.21 -6.78; Mo 0.83 -6.50 -2.30; Ti 1.50 6.42 2.25; Mo -0.98 -5.21 -4.53; Mo -0.98 -1.36 -6.78; Mo 1.75 6.36 -2.29; N 0.03 3.84 5.91; Mo -1.90 5.08 -4.52; Mo 1.74 -5.21 -4.53; Mo 1.75 -1.36 -6.78; Mo -1.90 1.21 -6.77; Mo -1.90 -6.50 -2.30; N -2.91 5.57 3.44; N 2.93 5.56 3.45; N -1.24 -3.88 5.91; Ti 0.11 0.40 7.17; N 1.71 -3.88 5.91; Ti -2.52 -6.44 2.25; Ti -1.17 -5.58 4.65; Ti 1.77 -5.58 4.65; Ti -1.31 -2.18 7.17; N -2.90 3.84 5.90; N 2.96 3.84 5.91; Ti 1.63 -2.18 7.17; Ti -2.82 0.40 7.17; Mo -0.08 3.78 -6.76; Ti 3.03 0.39 7.17; Mo -0.08 -3.93 -6.77; Mo -3.71 -1.36 -6.78; Ti -1.40 2.98 7.17; Ti 1.53 2.98 7.17; Mo 2.61 7.62 -0.09; Mo 2.65 3.79 -6.77; Mo -2.80 3.79 -6.76; Mo 2.65 -3.93 -6.76; Mo -2.80 -3.93 -6.78; N 4.66 -3.88 5.90; N -1.37 -0.46 8.38; N 1.55 -0.47 8.38; Ti 0.25 -4.75 7.16; N 0.07 2.12 8.37; Ti 4.58 -2.18 7.16; N 1.45 6.41 5.90; N -1.49 6.41 5.90; N 0.16 -3.04 8.39; Mo -0.08 -0.07 -9.01; Ti 0.01 5.56 7.17; N -2.85 2.13 8.37; Ti 2.88 7.28 4.65; N 2.98 2.11 8.37; Ti 3.21 -4.74 7.16; N -2.79 -3.04 8.39; Mo -1.00 2.49 -9.00; Mo 2.65 -0.07 -9.01; Mo 0.84 -6.50 -6.76; Mo 0.85 -2.64 -9.00; Mo -2.80 -7.79 -4.53; Mo 1.75 6.36 -6.75; Mo -2.81 -0.07 -9.02; N 3.12 -3.04 8.38; Mo 1.73 2.49 -9.01; Ti -2.94 5.55 7.17; Ti 2.94 5.56 7.17; Mo -1.90 -6.50 -6.76; Mo -1.89 -2.64 -9.01; Ti 0.05 -1.32 9.57; N -1.43 4.70 8.37; N 1.50 4.70 8.37; Ti -1.40 1.27 9.57; Ti 1.50 1.26 9.57; Mo -3.73 2.49 -8.98; Ti -2.87 -1.32 9.57; Ti 2.99 -1.31 9.56; N -1.19 -5.60 8.37; N 1.77 -5.60 8.37; Ti 0.08 3.85 9.57; Mo 0.82 5.07 -8.98; Ti -1.32 -3.88 9.55; Mo -0.97 -5.22 -8.97; Ti 1.65 -3.87 9.54; Mo -1.91 5.07 -8.96; Mo 1.75 -5.22 -8.96; Ti -2.84 3.85 9.56; Ti 2.98 3.84 9.57; Mo -3.70 -5.22 -8.99; Ti 4.63 -3.86 9.54; Mo 0.80 1.20 -11.23; Mo -0.95 -1.34 -11.23; Mo 1.80 -1.33 -11.21; Mo -1.97 1.19 -11.23; N 2.91 7.27 8.37; Ti -1.48 6.43 9.54; Ti 1.49 6.43 9.55; Mo -0.16 3.74 -11.19; Mo -0.02 -3.90 -11.20; Mo -3.71 -1.36 -11.23; Mo -2.87 3.74 -11.18; Mo -2.74 -3.90 -11.20; Mo 2.71 -3.91 -11.21; Mo -2.81 -7.79 -8.96; Mo -4.71 1.18 -11.21; Mo 1.72 6.33 -11.18; Mo 0.86 -6.52 -11.20; Mo -1.85 -6.50 -11.21"}, "run_times": ["relaxations with the learned potential PET-MAD, which propose the guest's sites, 3 runs (128 to 175 atoms): 97 to 229 s each on 16 vCPUs (AMD EPYC).", "r²SCAN relaxation, 15 runs (128 to 175 atoms): 151 to 1,427 s each on 8 vCPUs (AMD EPYC, Intel Xeon).", "r²SCAN single point, with a search for lower electronic states, in the DFT code, 3 runs (128 to 175 atoms): 35 to 68 s each on one H200.", "r²SCAN single point, with a search for lower electronic states, in the DFT code (128 atoms): 485 s on 16 vCPUs (Intel Xeon).", "PBEsol stresses of the perfect crystal, for its lattice, in the DFT code (1 atoms): 5 s on 16 vCPUs (AMD EPYC).", "PBEsol single point, with a search for lower electronic states, in the DFT code, 2 runs (128 atoms): 269 to 302 s each on 16 vCPUs (AMD EPYC, Intel Xeon).", "RPBE stresses of the perfect crystal, for its lattice, in the DFT code (1 atoms): 4 s on 16 vCPUs (AMD EPYC).", "RPBE single point, with a search for lower electronic states, in the DFT code, 2 runs (128 atoms): 164 to 910 s each on 16 vCPUs (AMD EPYC, Intel Xeon).", "r²SCAN single point, with a search for lower electronic states, in the DFT code, 12 runs (175 to 176 atoms): 51 to 92 s each on one H100.", "PBEsol single point, with a search for lower electronic states, in the DFT code, 6 runs (175 to 176 atoms): 27 to 51 s each on one H100.", "RPBE single point, with a search for lower electronic states, in the DFT code, 5 runs (175 to 176 atoms): 31 to 47 s each on one H100.", "r²SCAN relaxation (175 atoms): 43 s on one H200.", "r²SCAN relaxation, 6 runs (175 to 176 atoms): 35 to 63 s each on one H100.", "RPBE single point, with a search for lower electronic states, in the DFT code (175 atoms): 37 s on one H200."]}